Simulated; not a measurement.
{"formula": "ZnSiAs2", "space_group": "I-42d", "property": "the electronic and static permittivities, Born charges and optical vibrations at Γ", "method": {"name": "the dielectric response, starting from the crystal as relaxed in LDA", "program": "our DFT code", "run_in": "LDA", "as_run": ["Our DFT code calculated the response to a field and the vibrations at Γ by perturbation theory in LDA, for the relaxed crystal. The k-mesh may be coarse for the vibrations. It wasn't refined further, since a small error in their forces would change the static permittivity by under 4%."], "by_quantity": ["birefringence: LDA, of the electrons alone, at long wavelengths; in size", "refractive index: LDA, of the electrons alone, at long wavelengths"], "in_general": "Perturbation theory gives the electronic permittivity and, except in most magnets, the Born charges. Where it can't take the ground state's functional, another stands in. Harmonic vibrations give the ions' part. Against measurements, r²SCAN's electronic permittivity was typically 5% off (HSE06's 2%), at worst 31% high or 66% low, and the top frequency 3%. Across 120 crystals, r²SCAN's static permittivity was typically 4% off below 20, and 21% above. Our DFT code gives the electrons' response and force constants. A repeat uses VASP. Our own scripts take slopes where runs give only forces or Berry phases, impose symmetry and sum rules, find the modes, and apply Gonze and Lee's formulas.", "caveats": ["In our tests r²SCAN's ε∞ was 7% above measurement in GaAs, but 29% in Cu₂O, whose band edge has d states."]}, "notes": ["Our DFT code calculated the response to a field and the vibrations at Γ by perturbation theory in LDA, for the relaxed crystal. The k-mesh may be coarse for the vibrations. It wasn't refined further, since a small error in their forces would change the static permittivity by under 4%."], "caution": "Some of these results are doubtful; see the notes after them.", "values": {"electronic_permittivity": 12.93, "static_permittivity": 14.4, "refractive_index": 3.596, "birefringence": 0.043, "lowest_optical_vibration_at_Γ_in_cm⁻¹": 75, "highest_vibration_at_Γ_without_the_longitudinal_shift_in_cm⁻¹": 395, "highest_vibration_at_Γ_with_the_longitudinal_shift_in_cm⁻¹": 406}, "structure": {"cell": {"a": 5.531, "c": 10.833}, "sites": [["Zn", "4a", 0, 0, 0], ["Si", "4b", 0, 0, 0.5], ["As", "8d", 0.2591, 0.25, 0.125]], "relaxed_in": "LDA", "starting_structure": "a calculated one from the Materials Project"}, "notes_on_the_results": {"notes": ["Electronic permittivity ε∞, with the ions held: 12.83 in the plane of a and b and 13.14 along c, with a mean of 12.93. Well below the gap and above the vibrations, the mean gives a refractive index of 3.596, and the birefringence is 0.043, with the higher index for a field along c. In LDA, whose gaps are usually too narrow, the least direct gap is only 0.99 eV, so the index and the figures that follow from it may be too large. In our tests r²SCAN's ε∞ was 7% above measurement in GaAs, but 29% in Cu₂O, whose band edge has d states.", "Born charges in e, as means over directions: Zn +1.65, Si +1.83, As −1.74.", "Static permittivity, with the ions free and the cell held: 14.3 in the plane of a and b and 14.5 along c, with a mean of 14.4. Of the 1.42 that the ions add to the mean, 0.45 comes from the vibration at 395 cm⁻¹ (kinetic energy 79% Si and 20% As), 0.26 from that at 379 cm⁻¹ (72% Si and 28% As) and 0.24 from that at 211 cm⁻¹ (64% Zn and 30% As). The polar vibrations' mean frequency, weighted by what each adds and taken over inverse squares, is 262 cm⁻¹. That leaves out those under 128 cm⁻¹, which together add only 0.01.", "Optical vibrations at Γ, without the longitudinal shift, in cm⁻¹: 75* (×2), 109, 110*, 128* (×2), 202, 202, 211* (×2), 223, 242* (×2), 242, 249*, 376* (×2), 379*, 395, 395* (×2). Those marked * are infrared-active. The lowest one's kinetic energy is 49% As and 48% Zn, and the highest one's 79% Si and 20% As. With the field that a long polar wave brings, the highest frequency in any direction is 406 cm⁻¹."], "on_the_method": {"caveats": ["In LDA, whose gaps are usually too narrow, the least direct gap is only 0.99 eV, so the index and the figures that follow from it may be too large."]}}, "run_times": {"this_calculation": ["Our DFT code, LDA DFPT Γ-point phonons, permittivity and Born charges with their ground state (8 atoms, 147 k-points, 1,560-point non-uniform k-mesh for the field's response in a reduced basis): 4.9 min on 16 vCPUs (AMD EPYC)."]}}